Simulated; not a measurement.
{"series": "Ru through openings in monolayer 1T-PtSe₂", "what_changes": "the opening", "about": "These values are gathered from the members' own records, and the series may have further members that aren't given here. A pair of members is compared in the methods that have both. The methods disagree on it if two put it in opposite orders, each by more than any stated margin, and it's otherwise too close to tell if one is within that margin. Signs are counted likewise. A percentage is null where the mean size is within the margin. Agreement between methods doesn't show that they're right.", "quantities": [{"quantity": "the barrier for one neutral atom to pass through, from where it lands on the upper face (0 where it falls into the opening; a low one can hide a deep trap, as it leaves out the energy to get away), in eV", "methods_and_checks": ["Plane-wave PAW DFT in our DFT code, on a neutral, free-standing sheet. r²SCAN+rVV10 (in TaS₂ and NbS₂, rev-vdW-DF2) relaxed the minima and paths, which the learned potential PET-MAD-S 1.6 proposed, and the other functionals are single points at its structures. The barriers are unchecked, as we found no measured one for a metal's passage through a known opening. Against related measurements, mostly on supported sheets or bulk crystals, r²SCAN+rVV10 missed two of our marks. Taking a top under the free atom's energy plus 0.3 eV as passable, it gave 4 of 5 reported outcomes (3 of them inferred with DFT's help), but not the only one that was blocked, Au at bilayer silica. For K on graphene it gave a binding 46% (0.46 eV) stronger, and a height just over 7% lower, than those on graphite, against marks of 25% and 7%. It met our marks on 6 bond lengths in graphene's holes (1.2% off on average; 4 are EXAFS fits of N-doped carbon powders) and on adatoms' sites and magnetism (5 of 6 right, but not Co's site). The search can miss a lower path or minimum. A second one, with other random starts and twice the effort, moved 5 of 58 random cases' barriers by over 0.1 eV: one down by 0.4 eV (53%), and four up by 8 to 14%. Another learned potential led DFT to a barrier over 0.1 eV lower in 2 of 27 (by 4 to 5%), and to such a deeper minimum in 1 of 28 (by 7% of its binding). Cells about twice as large moved 10 barriers by 0.05 eV on average (1.5% of their mean, but 45% of the smallest), and their binding energies by up to 7%, though the cases that depend most on the k-mesh weren't among them. In 4 cases VASP, on the same structures, differed by up to 0.02 eV in the barrier (at most 8%) and up to 0.13 eV in the binding energy (29% of that one)."], "members": [{"member": "no defect", "note": "A trap lies on the path, out of which the atom has to climb about 1.4 eV in r²SCAN+rVV10, more than the barrier from above. The finer k-mesh moved r²SCAN+rVV10's binding energy from 4.10 to 3.77 eV, so it probably depends on the cell's size too. The finer k-mesh moved r²SCAN+rVV10's barrier from 0.37 to 0.51 eV, so it probably depends on the cell's size too.", "r²SCAN+rVV10": 0.51, "HSE06+rVV10": 0.63, "rev-vdW-DF2": 0.4, "RPBE": 0.42}, {"member": "one Pt vacancy", "note": "A trap lies on the path, out of which the atom has to climb about 3.2 eV in r²SCAN+rVV10, more than the barrier from above. On the way from below the atom meets a trap, out of which it has to climb about 5.8 eV in r²SCAN+rVV10, more than the barrier from that side. In r²SCAN+rVV10 the cell's moment is 0 μB at the upper landing and 2 at the top, so the barrier assumes that the spin changes freely on the way. The finer k-mesh moved r²SCAN+rVV10's binding energy from 8.54 to 8.96 eV, so it probably depends on the cell's size too.", "r²SCAN+rVV10": 0.92, "HSE06+rVV10": 0.7, "rev-vdW-DF2": 1.14, "RPBE": 1.16}, {"member": "one Se vacancy in the upper face", "note": "A negative barrier means that those single points put the top's structure under the landing's, so that they show no barrier at that structure. The top is a crossing of two electronic states, and not a smooth saddle. Other functionals would put that crossing elsewhere, so their single points there are probably too low.", "r²SCAN+rVV10": 2.88, "HSE06+rVV10": 3.01, "rev-vdW-DF2": 2.4, "RPBE": 2.23}, {"member": "two Se vacancies, one in each face and as close as they can be", "note": "In r²SCAN+rVV10 the opening holds the atom 2.2 eV more tightly than the perfect sheet does, so getting away costs more than passing.", "r²SCAN+rVV10": 1.29, "HSE06+rVV10": 1.44, "rev-vdW-DF2": 0.92, "RPBE": 0.98}], "agreement": {"margin": 0.1, "all methods": {"on_each_member's_sign": {"agree": 4, "disagree": 0}, "on_each_pair's_order": {"agree": 4, "disagree": 1, "too_close_to_tell": 1}}, "HSE06+rVV10 against r²SCAN+rVV10": {"on_each_member's_sign": {"agree": 4, "disagree": 0}, "on_each_pair's_order": {"agree": 5, "disagree": 0, "too_close_to_tell": 1}, "mean_difference": 0.045, "mean_absolute_difference_as_percent_of_the_mean_size": 11.1, "mean_absolute_difference_in_changes_between_members_as_percent_of_their_mean_size": 15.0}, "rev-vdW-DF2 against r²SCAN+rVV10": {"on_each_member's_sign": {"agree": 4, "disagree": 0}, "on_each_pair's_order": {"agree": 5, "disagree": 1}, "mean_difference": -0.185, "mean_absolute_difference_as_percent_of_the_mean_size": 21.1, "mean_absolute_difference_in_changes_between_members_as_percent_of_their_mean_size": 31.6}, "RPBE against r²SCAN+rVV10": {"on_each_member's_sign": {"agree": 4, "disagree": 0}, "on_each_pair's_order": {"agree": 5, "disagree": 1}, "mean_difference": -0.203, "mean_absolute_difference_as_percent_of_the_mean_size": 23.0, "mean_absolute_difference_in_changes_between_members_as_percent_of_their_mean_size": 38.6}}}, {"quantity": "the atom's binding energy in the deepest minimum that was found at the opening with the sheet's atoms in their places, from the free atom (positive where it binds), in eV", "methods_and_checks": ["Plane-wave PAW DFT in our DFT code, on a neutral, free-standing sheet. r²SCAN+rVV10 (in TaS₂ and NbS₂, rev-vdW-DF2) relaxed the minima and paths, which the learned potential PET-MAD-S 1.6 proposed, and the other functionals are single points at its structures. The barriers are unchecked, as we found no measured one for a metal's passage through a known opening. Against related measurements, mostly on supported sheets or bulk crystals, r²SCAN+rVV10 missed two of our marks. Taking a top under the free atom's energy plus 0.3 eV as passable, it gave 4 of 5 reported outcomes (3 of them inferred with DFT's help), but not the only one that was blocked, Au at bilayer silica. For K on graphene it gave a binding 46% (0.46 eV) stronger, and a height just over 7% lower, than those on graphite, against marks of 25% and 7%. It met our marks on 6 bond lengths in graphene's holes (1.2% off on average; 4 are EXAFS fits of N-doped carbon powders) and on adatoms' sites and magnetism (5 of 6 right, but not Co's site). The search can miss a lower path or minimum. A second one, with other random starts and twice the effort, moved 5 of 58 random cases' barriers by over 0.1 eV: one down by 0.4 eV (53%), and four up by 8 to 14%. Another learned potential led DFT to a barrier over 0.1 eV lower in 2 of 27 (by 4 to 5%), and to such a deeper minimum in 1 of 28 (by 7% of its binding). Cells about twice as large moved 10 barriers by 0.05 eV on average (1.5% of their mean, but 45% of the smallest), and their binding energies by up to 7%, though the cases that depend most on the k-mesh weren't among them. In 4 cases VASP, on the same structures, differed by up to 0.02 eV in the barrier (at most 8%) and up to 0.13 eV in the binding energy (29% of that one)."], "members": [{"member": "no defect", "note": "In its deepest minimum the guest has taken the site of one Pt, which it has pushed 1.9 Å away. That minimum still counts, as that atom keeps at least half of its bonds. The finer k-mesh moved r²SCAN+rVV10's binding energy from 4.10 to 3.77 eV, so it probably depends on the cell's size too. The finer k-mesh moved r²SCAN+rVV10's barrier from 0.37 to 0.51 eV, so it probably depends on the cell's size too.", "r²SCAN+rVV10": 3.77, "HSE06+rVV10": 3.03, "rev-vdW-DF2": 4.54, "RPBE": 3.57}, {"member": "one Pt vacancy", "note": "The finer k-mesh moved r²SCAN+rVV10's binding energy from 8.54 to 8.96 eV, so it probably depends on the cell's size too.", "r²SCAN+rVV10": 8.96, "HSE06+rVV10": 8.72, "rev-vdW-DF2": 8.74, "RPBE": 7.66}, {"member": "one Se vacancy in the upper face", "note": "The top is a crossing of two electronic states, and not a smooth saddle. Other functionals would put that crossing elsewhere, so their single points there are probably too low.", "r²SCAN+rVV10": 5.2, "HSE06+rVV10": 4.91, "rev-vdW-DF2": 5.05, "RPBE": 3.98}, {"member": "two Se vacancies, one in each face and as close as they can be", "note": "In r²SCAN+rVV10 a minimum with an atom of the sheet out of its place lies 0.59 eV deeper.", "r²SCAN+rVV10": 5.23, "HSE06+rVV10": 4.9, "rev-vdW-DF2": 5.08, "RPBE": 4.0}], "agreement": {"margin": 0.1, "all methods": {"on_each_member's_sign": {"agree": 4, "disagree": 0}, "on_each_pair's_order": {"agree": 5, "disagree": 0, "too_close_to_tell": 1}}, "HSE06+rVV10 against r²SCAN+rVV10": {"on_each_member's_sign": {"agree": 4, "disagree": 0}, "on_each_pair's_order": {"agree": 5, "disagree": 0, "too_close_to_tell": 1}, "mean_difference": -0.4, "mean_absolute_difference_as_percent_of_the_mean_size": 6.9, "mean_absolute_difference_in_changes_between_members_as_percent_of_their_mean_size": 9.9}, "rev-vdW-DF2 against r²SCAN+rVV10": {"on_each_member's_sign": {"agree": 4, "disagree": 0}, "on_each_pair's_order": {"agree": 5, "disagree": 0, "too_close_to_tell": 1}, "mean_difference": 0.0625, "mean_absolute_difference_as_percent_of_the_mean_size": 5.6, "mean_absolute_difference_in_changes_between_members_as_percent_of_their_mean_size": 19.0}, "RPBE against r²SCAN+rVV10": {"on_each_member's_sign": {"agree": 4, "disagree": 0}, "on_each_pair's_order": {"agree": 5, "disagree": 0, "too_close_to_tell": 1}, "mean_difference": -0.988, "mean_absolute_difference_as_percent_of_the_mean_size": 17.1, "mean_absolute_difference_in_changes_between_members_as_percent_of_their_mean_size": 21.2}}}]}